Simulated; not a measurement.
{"formula": "CeNiAl", "space_group": "P-62m", "property": "plasma frequency and Fermi velocity", "method": {"name": "r²SCAN", "program": "The DFT code and BoltzTraP2 26.3.1", "known_error": "In our tests on 28 metals, its plasma frequencies missed the measured ones by 13% in the median and were mostly too high, most of all in the magnets Fe and FeSn, at 1.7 and 2.6 times the measured."}, "notes": ["BoltzTraP2 interpolated the bands from 1725 irreducible k-points. The sums over the Fermi surface are at 300 K, without spin–orbit coupling. The plasma frequency is Drude's, unscreened. All electrons are taken to have one mean free path λ, which isn't calculated. Correlations that make electrons heavier are left out.", "Where Ce's 4f states lie at the Fermi level, their correlation can make the real velocity and plasma frequency far lower.", "The remaining notes are on the crystal's structure and ground state.", "r²SCAN leaves the 4f electron of trivalent Ce at the Fermi level, which can make an insulator a metal. A partly filled 4f shell has several states in r²SCAN, and a calculation can end in one that is up to 0.1 eV per atom above the lowest."], "caution": "The crystal's structure or ground state is in some doubt; see the notes after the results.", "structure": {"cell": {"a": 6.88, "c": 4.01}, "sites": [["Ce", "3f", 0.4251, 0, 0], ["Ni", "1a", 0, 0, 0], ["Ni", "2d", "1/3", "2/3", 0.5], ["Al", "3g", 0.77, 0, 0.5]], "relaxed_in": "r²SCAN", "starting_structure": "a calculated one from the Materials Project"}, "values": {"plasma_frequency_eV": 1.96, "rms_fermi_velocity_1e5_m_per_s": 2.08, "resistivity_times_mean_free_path_1e-16_ohm_m2": 30.0, "lowest_plasma_frequency_eV": 1.5, "highest_plasma_frequency_eV": 2.66, "resistivity_times_mean_free_path_along_best_axis_1e-16_ohm_m2": 15.9, "resistivity_times_mean_free_path_along_worst_axis_1e-16_ohm_m2": 53.7}, "ground_state": {"method": "r²SCAN", "program": "dft", "energy_above_hull_meV_per_atom": 0, "magnetic_order": "none"}, "notes_on_the_results": {"notes": ["The plasma frequency is 1.50 eV in the ab plane and 2.66 along c, with a root mean square of 1.96. On their own k-mesh, these sums have 0.62 states per eV and atom at the Fermi level.", "The resistivity times λ is 53.7 × 10⁻¹⁶ Ω m² in the ab plane and 15.9 along c, with a harmonic mean of 30.0.", "The remaining notes are on the crystal's structure and ground state.", "Learned potentials relaxed some other structures of this formula and put them higher, and DFT didn't calculate them, so one may still be lower."]}, "run_times": {"this_property": ["r²SCAN single point with band energies, 2 runs (9 atoms, 360 k-points): 51 s (bands at 56 k-points) and 61 s (bands at 126 k-points) on 4 vCPUs (AMD EPYC).", "r²SCAN single point with band energies, 8 runs (9 atoms, 360 k-points): from 31 s (bands at 288 k-points) to 63 s (bands at 863 k-points) on 16 vCPUs (AMD EPYC), summing to 5.8 min.", "BoltzTraP2, band interpolation and Boltzmann transport, 5 runs (9 atoms, 12 bands): from 5 s (56 irreducible k-points) to 33 s (1,725 irreducible k-points) on 4 vCPUs (AMD EPYC), summing to 60 s.", "Together these used 1.7 vCPU-hours."]}}